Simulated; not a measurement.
{"formula": "CaLaTiO4", "space_group": "Aem2", "property": "relaxed structure and formation energy", "method": {"name": "r²SCAN+U (U = 1.4 eV on Ti)", "program": "dft", "known_error": "On oxides and halides with a U in our tests, it missed measured formation enthalpies by 0.03 eV per atom and volumes by 1% on average. Its competing phases and elements may have used any of our builds. Put on one zero, their energies agreed within 0.13 meV per atom in nine of ten, but about one magnetic run in fifty ended in another state."}, "notes": ["A learned potential took the relaxation's first steps, and DFT finished it. No distortion of lower symmetry was looked for, except any that an order of spins or orbitals brings, so the crystal may be unstable against one.", "The hull is built from a list of measured and predicted phases of these elements, in the same method. Most of those were relaxed by a learned potential and then loosely by DFT, which in a few left the potential's cell as it was.", "The energies of the metals with a U, and of O₂, F₂ and Cl₂, each have a shift that is fitted to measured formation enthalpies.", "A label such as O1 counts that element's sites, in the structure's order.", "The formation energy is relative to fcc Ca, double hcp La, Ti's fitted energy and O₂'s fitted energy.", "Our list of phases has no other structure of this formula, so none was compared.", "Its gap is called direct or indirect in the zone of the magnetic cell, which is twice as large as the crystal's primitive cell and folds its bands.", "In our tests on six oxides and oxyhalides of Ti or V with one d electron, the gap in r²SCAN with a U was 0.1 to 0.7 eV too narrow in three, but about 0.8 too wide in the three whose measured gaps are only 0.1 to 0.2 eV.", "r²SCAN+U can choose the wrong magnetic order, or give one to a crystal that really has none.", "A U can give moments to a compound with one d electron that really has none, as it does the metal SrVO₃, and VO₂, whose ions really pair.", "With a U, an order of the d orbitals can distort a crystal far more than it really does."], "caution": "Some of these results are doubtful; see the notes after them.", "values": {"formation_energy_eV_per_atom": -3.418, "energy_above_hull_meV_per_atom": 77, "band_gap_eV": 0.9, "gap_is_direct": false, "least_direct_gap_eV": 1.1, "density_g_per_cm3": 5.11, "volume_Å3_per_atom": 13.5, "magnetic_order": "antiferromagnetic", "kind_of_order_is_decided_in_this_method": true, "net_moment_μB_per_formula_unit": 0.0, "dimensions_of_bonding": 3, "is_polar": true, "nearest_neighbours_Å": {"Ti–O": 1.98, "La–O": 2.26, "Ca–O": 2.28}, "neighbours": {"Ca": "8 O at 2.28 to 2.84 Å [1 more O at 3.29 Å]", "La": "8 O at 2.26 to 2.83 Å [1 more O at 3.20 Å]", "Ti": "6 O at 1.98 to 2.18 Å [TiO₆ octahedron, uneven bonds]", "O1 and O2": "2 Ti at 1.98 to 2.01 Å (163 to 170° apart), 2 La at 2.54 to 2.76 Å and 2 Ca at 2.54 to 2.71 Å", "O3": "1 Ti at 2.05 Å, 1 La at 2.26 Å and 3 Ca (1 at 2.34 and 2 at 2.84 Å)", "O4": "1 Ti at 2.18 Å, 1 Ca at 2.28 Å and 3 La (1 at 2.42 and 2 at 2.83 Å)"}, "shortest_distances_of_other_pairs_Å": {"Ca–Ti": 3.14, "La–Ti": 3.24, "Ca–La": 3.46, "Ca–Ca": 3.78, "La–La": 3.83, "Ti–Ti": 3.94}, "lowest_mixture_of_other_formulas": [{"formula": "LaTiO3", "space_group": "Pnma", "share_of_atoms": 0.714, "formation_energy_eV_per_atom": -3.576, "structure_is_from": "the Materials Project"}, {"formula": "CaO", "space_group": "Fm-3m", "share_of_atoms": 0.286, "formation_energy_eV_per_atom": -3.293, "structure_is_from": "the Materials Project"}], "energy_above_that_mixture_meV_per_atom": 77}, "structure": {"cell": {"a": 5.577, "b": 5.606, "c": 12.089}, "sites": [["Ca", "4c", 0.2267, 0.25, 0], ["La", "4c", 0.2657, 0.25, 0.2859], ["Ti", "4c", 0.2523, 0.25, 0.6361], ["O", "4a", 0, 0, 0.1609], ["O", "4b", 0.5, 0, 0.1214], ["O", "4c", 0.1869, 0.25, 0.4692], ["O", "4c", 0.3046, 0.25, 0.8144]], "relaxed_in": "r²SCAN+U (U = 1.4 eV on Ti)", "before_relaxation": {"source": "a calculated one from the Alexandria database", "space_group": "I4mm", "cell": {"a": 3.913, "c": 12.324}, "sites": [["Ca", "2a", 0, 0, 0], ["La", "2a", 0, 0, 0.2875], ["Ti", "2a", 0, 0, 0.639], ["O", "2a", 0, 0, 0.4715], ["O", "2a", 0, 0, 0.8147], ["O", "4b", 0, 0.5, 0.1422]]}}, "notes_on_the_results": {"notes": ["The crystal's relaxation began in space group I4mm with 7 atoms in the primitive cell, and didn't keep that symmetry.", "Through its 8 O, Ca shares faces with 2 Ca, 1 La and 3 Ti, edges with 2 La and 1 Ti, and corners with 4 Ca, 6 La and 1 Ti. Through its 8 O, La shares faces with 1 Ca, 2 La and 3 Ti, edges with 2 Ca and 1 Ti, and corners with 6 Ca, 4 La and 1 Ti. Through its 6 O, Ti shares faces with 3 Ca and 3 La, edges with 1 Ca and 1 La, and corners with 1 Ca, 1 La and 4 Ti (Ti–O–Ti 163 to 170°).", "The pattern of the opposed spins is in doubt, since the order that was lowest in rougher runs seems to lack a change of structure by which the ground state gained.", "Against the structure on which the magnetic orders were first compared, the lowest one's relaxation strains the crystal by up to 2.9% and shifts atoms by up to 0.34 Å.", "Occupations of the d shells' natural orbitals, out of 1 for each spin, with U = 1.4 eV on Ti: Ti, majority 0.90, 0.24, 0.22, 0.16, 0.13 and minority 0.23, 0.21, 0.13, 0.11, 0.09.", "The electrons with a U may settle in several states, and this is the lowest that a search found in this cell. The orbitals with a U have less symmetry than the starting structure, and the atoms were free to follow."]}, "run_times": {"relaxation_and_ground_state": ["The learned potential PET-MAD, first guess at the structure, which DFT may not use (7 atoms): 14 s on 4 vCPUs (AMD EPYC).", "r²SCAN+U single point, 16 runs: from 10 s (7 atoms, 100 k-points, spin-polarised) to 29 s (28 atoms, 24 k-points, spin-polarised, light settings) on 4 vCPUs (AMD EPYC), summing to 4.4 min.", "r²SCAN+U single point, 9 runs (spin-polarised): from 17 s (14 atoms, 144 k-points, light settings) to 62 s (28 atoms, 288 k-points) on 16 vCPUs (AMD EPYC), summing to 4.7 min.", "r²SCAN+U search for the lowest filling of the orbitals, 3 runs (spin-polarised, light settings): from 11 s to 71 s (both of those: 7 atoms, 32 k-points) on 4 vCPUs (AMD EPYC), summing to 1.9 min.", "r²SCAN+U relaxation, 8 runs (spin-polarised): from 14 s (14 atoms, 90 k-points, 5 steps) to 73 s (28 atoms, 45 k-points, 7 steps) on 16 vCPUs (AMD EPYC), summing to 4.7 min.", "r²SCAN+U single point (28 atoms, 288 k-points, spin-polarised): 2.2 min on 16 vCPUs (AMD EPYC).", "r²SCAN+U single point with band energies, 3 runs (28 atoms, 288 k-points, spin-polarised): from 55 s (bands at 10 k-points) to 98 s (bands at 74 k-points) on 16 vCPUs (AMD EPYC), summing to 3.6 min.", "Together these used 4.5 vCPU-hours."]}}